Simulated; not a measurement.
{"property": "capture of carriers at a defect's level", "host": "crystalline InGaZnO₄, with Ga and Zn ordered in rows", "formula": "InGaZnO4", "space_group": "P2/m", "defect": "Li on a site of Zn next to Mg on a site of Zn", "symbol": "Li_Zn–Mg_Zn", "level": "(0/-1)", "series": ["Capture at the levels of Li_Zn–Mg_Zn in crystalline InGaZnO₄, with Ga and Zn ordered in rows", "Capture at the (0/-1) level of Li_Zn in crystalline InGaZnO₄, with Ga and Zn ordered in rows, alone and with a neighbouring defect", "Capture at the (0/-1) level of Mg_Zn in crystalline InGaZnO₄, with Ga and Zn ordered in rows, alone and with a neighbouring defect"], "method": "Every value is calculated by DFT, and not measured, in our plane-wave PAW DFT code. Each is under its method's name: the screened hybrid HSE06; DD-r²SCAN, which is r²SCAN with a share of 1/ε∞ = 0.247 of unscreened exact exchange; the middle-range hybrid HISS; or plain r²SCAN, whose gap is too narrow. The cell has 168 sites, on r²SCAN's lattice, with one mean-value k-point and smooth cutoffs centred on 510 eV (HSE06 and HISS) and 540 eV (DD-r²SCAN and r²SCAN). Each charge's start came from a search of many sites, shapes and spins in r²SCAN and HSE06, on an earlier build. HSE06 relaxed those starts. To find two states that a downhill path joins, one charge's structure is then given the other charge and relaxed. Each method relaxed both states at those spins, and followed each along the line through the minima, with closed shells kept unpolarised. Lower electronic states were searched for at both minima's structures, and not at the other points. The points take a looser SCF tolerance than the default, which moved a test's energy by under 0.2 meV. Where the carrier leaves its orbital on the defect, the difference of the two curves is extended as a straight line. Levels have Kumagai and Oba's correction (Phys. Rev. B 89, 195205), and count from that method's own band edges. The ions beyond the cell are added, as a second vibration that a point charge displaces, to the relaxation energies, Huang–Rhys factors, light, barriers and cross-sections. Cross-sections follow Alkauskas, Yan and Van de Walle (Phys. Rev. B 90, 075202), on each method's anharmonic curves. All take HSE06's electron–phonon coupling with the bands within 26 meV of the edge, uncorrected for the cell's charge, and a point charge's Sommerfeld factor at HSE06's harmonic mean mass. That analysis is by our own code. There is no spin–orbit coupling, dispersion term, vibrational entropy or narrowing of the gap by vibrations.", "lab_check": {"result": "This kind missed most of the marks that were set before it was compared with measurements. Only its levels passed. The figures are HSE06's, mostly for Si, Ge and GaN, and no gate oxide or silicon nitride was checked.", "levels": "Passed in HSE06 and DD-r²SCAN, and missed in the other two. 55 of 57 were found, and missed by 0.13 eV on average (10% of the gap), and by up to 0.67. DD-r²SCAN's missed by 0.13, HISS's by 0.18 and r²SCAN's by 0.28. Differences within a host missed by 0.14 eV, which is 90% of their mean size, though those over 0.2 eV had the right sign in 93% of pairs. The only three in oxides (Ga₂O₃ and ZnO) were all about 0.4 eV too shallow (34 to 71% of their depth). HSE06's gaps of GaN and AlN are 8% too narrow, and the other hybrids' 5 to 16% too wide. Oxides' gaps may be further off.", "relaxation_energies": "Missed. 20 were too large by 0.17 eV on average (53% of the measured mean), as an offset and not a factor, and the other hybrids' were larger still. In GaN about 0.07 eV of that comes from how the measured ones are defined. Changes within a host were good to 28%, and those over 0.1 eV had the right sign in 96% of pairs. Ten phonon energies were 37% too low, largely as they leave out the ions beyond the cell.", "light": "Missed. All 16 energies were too low, by 0.45 eV on average (17%; DD-r²SCAN's missed by 12% and HISS's by 11%) and by up to 1.3 in ZnO, though changes over 0.2 eV within a host all had the right sign. Ten widths in GaN were within 11% on average, but their order was unreliable.", "cross_sections": "Missed badly. 30 of 44 got a value. The 16 that release under three times their relaxation energy were off by a median factor of 10, and by up to 10⁵. The other 14 were off by a median factor of about 6,000, and by up to 10¹⁰ or more, nearly all too low, as were all 7 at attractive centres.", "barriers": "Missed. The cross-sections' own had a value for only 11, which missed by 0.02 eV on average, or as much as their size. Of the 16 classical barriers on the curves, 8 were under 0.1 eV, and the rest were 0.12 to 2.3 eV. So a high barrier or a small cross-section here doesn't show that the real capture is slow."}, "known_error": "A random sample, of 69 levels of 25 defects, was repeated in HSE06 in a cell about twice as large, at one k-point. In gaps over 2 eV the levels moved by 0.3% of the gap on average, the relaxation energies by 1.5% of their mean and the barriers by 5% of theirs. In narrower gaps those were 1.3%, 7% and 27%, the last mostly in a few cases. Cross-sections typically moved under twofold, but at worst by over 10⁵ (in Ge). By the later, fuller set of those repeats, about one in nine distances between the minima, and one in seven Huang–Rhys factors, moved by 10% or more. Searching 26 crossings in all coordinates changed their barriers by about 20% of their mean, and lowered 5 by over 0.1 eV. In a small cell, VASP's HSE06 repeated 172 sums of the two relaxation energies to 0.3% of their mean in the wider gaps, and to 0.5% in the narrower. In one more it ended in another electronic state, and was 55% higher. A barrier that rests on an extended curve is rough. Searching 61 defects again, with three times the random moves, found a lower state at 7 of their 183 stable charges (4%).", "definitions": "Q is the mass-weighted distance along the straight line from the higher charge's minimum (x = 0) to the lower's (x = 1). A charge's relaxation energy is its energy at the other's structure above its own minimum. Its phonon energy is from the cell's curvature along Q about that minimum, and its Huang–Rhys factor counts the phonons in its relaxation. A barrier on the curves is the least classical energy at which the two states meet, with the carrier at its band's edge. Tunnelling or a crossing off the line can make a real activation energy far lower, and a repulsive centre's field adds to it. Marcus's is (released − λ)²/4λ, for the mean relaxation energy λ, where the two are within twofold. A capture is inverted if it releases more than the final charge's relaxation energy. Light's energies are vertical ones, between the level and that band's edge. They're given where they lie in the gap and both charges keep the carrier on the defect, and don't show that it glows. A width is at half height, for a Gaussian. It takes one vibration along the line for all those in the cell, and so is narrower than they would give wherever soft and stiff ones both take part. A cross-section is for direct capture by many phonons alone, into one final structure, and is the coefficient over √(3kT/m), with the density-of-states mass. It leaves out capture through excited or hydrogen-like states, other vibrations, Auger capture and light, so a real one can be far larger. The carrier is taken to be in its band, though many oxides trap holes by themselves. A host's atom between the sites, with an empty site beside it, has sometimes just swung aside by about 1 Å, with its bonds whole. A small v is a vacancy.", "band_gap_eV": {"HSE06": 3.02, "DD-r²SCAN": 4.08, "HISS": 4.04, "r²SCAN": 1.79}, "level_above_valence_band_eV": {"HSE06": 0.61, "DD-r²SCAN": 1.29, "HISS": 1.18}, "distance_between_the_minima_u½Å": {"HSE06": 4.17, "DD-r²SCAN": 4.25, "HISS": 4.24}, "longest_move_of_an_atom_Å": {"HSE06": 0.32, "DD-r²SCAN": 0.33, "HISS": 0.33}, "part_of_each_relaxation_energy_from_ions_beyond_the_cell_eV": 0.26, "states": [{"charge": 0, "net_spin_μB": 1, "structure_in_HSE06": "One Li lies on a 5-fold site of Zn, with 5 O at 1.94 to 2.40 Å. One Mg lies on a 5-fold site of Zn, with 5 O at 1.97 to 2.17 Å. Those two atoms are 3.14 Å apart.", "relaxation_is_a_rough_one_from_an_extended_curve_in": "HSE06, DD-r²SCAN and HISS", "relaxation_energy_eV": {"HSE06": 1.25, "DD-r²SCAN": 1.43, "HISS": 1.58}, "phonon_energy_meV": {"HSE06": 24, "DD-r²SCAN": 26, "HISS": 27}, "Huang_Rhys_factor": {"HSE06": 45.0, "DD-r²SCAN": 49.0, "HISS": 53.0}}, {"charge": -1, "net_spin_μB": 0, "structure_in_HSE06": "One Li lies on a 5-fold site of Zn, with 5 O at 1.95 to 2.46 Å. One Mg lies on a 5-fold site of Zn, with 5 O at 1.97 to 2.16 Å. Those two atoms are 3.16 Å apart.", "relaxation_energy_eV": {"HSE06": 1.4, "DD-r²SCAN": 1.5, "HISS": 1.56}, "phonon_energy_meV": {"HSE06": 30, "DD-r²SCAN": 30, "HISS": 31}, "Huang_Rhys_factor": {"HSE06": 42.0, "DD-r²SCAN": 45.0, "HISS": 46.0}}], "electron_capture": {"reaction": "Li_Zn–Mg_Zn(0) + e⁻ → Li_Zn–Mg_Zn(-1)", "centre": "neutral", "energy_released_eV": {"HSE06": 2.41, "DD-r²SCAN": 2.8, "HISS": 2.87}, "Marcus's_barrier_eV": {"HSE06": 0.22, "DD-r²SCAN": 0.3, "HISS": 0.27}, "emitted_light_eV": {"HSE06": 1.01, "DD-r²SCAN": 1.29, "HISS": 1.3}, "its_width_at_0_K_eV": {"HSE06": 0.46, "DD-r²SCAN": 0.47, "HISS": 0.49}, "direct_multiphonon_cross_section_at_300_K_cm²": {"HSE06": 1.6e-19, "DD-r²SCAN": 3.7e-21, "HISS": 4.8e-21}, "its_range_among_the_hybrids_in_decades": 1.6, "in_HSE06": {"coupling_eV_per_u½Å": 0.012, "coupling_taken_at": "Li_Zn–Mg_Zn(0)", "Sommerfeld_factor_at_300_K": 1.0, "coefficient_at_300_K_cm³_per_s": 3.7e-12, "cross_section_cm²": {"150 K": 2.3e-20, "450 K": 6.8e-19}, "its_activation_energy_near_300_K_eV": 0.09}}, "hole_capture": {"reaction": "Li_Zn–Mg_Zn(-1) + h⁺ → Li_Zn–Mg_Zn(0)", "centre": "attractive", "energy_released_eV": {"HSE06": 0.61, "DD-r²SCAN": 1.29, "HISS": 1.18}, "barrier_rests_on_an_extended_curve_in": "HSE06, DD-r²SCAN and HISS", "barrier_on_the_curves_eV": {"DD-r²SCAN": 0.01, "HISS": 0.03}, "Marcus's_barrier_eV": {"HSE06": 0.1, "DD-r²SCAN": 0.01, "HISS": 0.03}, "absorbed_light_that_frees_the_carrier_eV": {"HSE06": 2.01, "DD-r²SCAN": 2.79, "HISS": 2.74}, "doubts_on_the_cross_section": "The coupling along the line is very weak, as it is where symmetry forbids it, so other vibrations, or a band just past the edge, may carry the capture. An attractive centre often captures much faster through its hydrogen-like states.", "direct_multiphonon_cross_section_at_300_K_cm²": {"HSE06": 2.1e-16, "DD-r²SCAN": 8.9e-15, "HISS": 2.7e-15}, "its_range_among_the_hybrids_in_decades": 1.6, "in_HSE06": {"coupling_eV_per_u½Å": 0.003, "coupling_taken_at": "Li_Zn–Mg_Zn(0)", "Sommerfeld_factor_at_300_K": 18.0, "coefficient_at_300_K_cm³_per_s": 1.7e-09, "cross_section_cm²": {"150 K": 6.6e-17, "450 K": 3.3e-16}, "its_activation_energy_near_300_K_eV": 0.04}}, "agreement_between_methods": {"the_level_lies": {"in the gap's lower half": "HSE06, DD-r²SCAN and HISS"}, "the_lower_barrier_on_the_curves_is": {"the hole's": "HSE06, DD-r²SCAN and HISS"}, "the_electron's_capture_is": {"inverted": "HSE06, DD-r²SCAN and HISS"}, "the_hole's_capture_is": {"not inverted": "HSE06, DD-r²SCAN and HISS"}, "range_of_λ_among_the_hybrids_as_percent_of_its_mean": 17}, "atoms_in_HSE06": {"orbital_that_takes_the_carrier": "By Löwdin's projections at x = 0.5 and one k-point, which can make like atoms differ, it has 62% on O7 (mostly p) and 8% on O11 (mostly p), and 4% on the half of the atoms that is furthest from the defect.", "bonds_and_near_distances_that_change_most_Å_from_0_to_-1": ["Ga1–O7 2.661 → 2.056", "Ga1–O10 1.842 → 1.994", "O7–Zn1 2.034 → 1.952", "O11–Zn2 2.042 → 1.965", "Zn3–O11 2.032 → 1.963", "Ga2–O7 1.915 → 1.848"], "columns": "atom | place at x = 0, in Å from the defect's middle | move to x = 1, in Å | moments at x = 0 and 1, in μB | Bader charges likewise", "nearest_atoms": ["Li1 | 0.82 0.42 -1.27 | 0.01 0.11 0.02 | 0.00 0.00 | 0.90 0.90", "Mg1 | -0.82 -0.42 1.27 | -0.01 -0.01 0.00 | 0.00 0.00 | 1.75 1.75", "O1 | 0.78 0.51 -3.21 | 0.00 -0.01 0.01 | 0.03 0.00 | -1.32 -1.33", "O2 | 2.52 -0.39 -0.81 | 0.00 0.00 0.00 | 0.00 0.00 | -1.37 -1.37", "O3 | -2.55 0.49 1.03 | -0.01 0.00 0.01 | 0.00 0.00 | -1.42 -1.42", "O4 | -0.89 -2.37 1.04 | -0.01 -0.01 -0.01 | 0.00 0.00 | -1.42 -1.42", "O5 | -0.92 -0.49 -0.89 | -0.01 0.01 0.01 | 0.00 0.00 | -1.42 -1.42", "O6 | 0.88 0.64 1.11 | 0.01 -0.08 0.10 | 0.03 0.00 | -1.41 -1.43", "O7 | 0.90 2.43 -1.12 | -0.02 0.03 0.32 | 0.79 0.00 | -0.83 -1.37", "O8 | -0.79 -0.40 3.31 | -0.03 -0.02 0.00 | 0.00 0.00 | -1.38 -1.38", "Ga1 | 0.84 2.42 1.54 | 0.02 0.00 -0.29 | 0.01 0.00 | 1.96 1.99", "Zn1 | -0.89 3.38 -1.24 | 0.08 -0.04 0.02 | 0.01 0.00 | 1.36 1.35", "Ga2 | 2.55 3.41 -1.18 | -0.09 -0.05 0.05 | 0.01 0.00 | 2.00 1.98", "O9 | -0.86 3.35 -3.21 | -0.01 0.00 0.01 | 0.02 0.00 | -1.30 -1.31", "O10 | 0.84 2.46 3.38 | 0.00 0.01 -0.13 | 0.00 0.00 | -1.34 -1.33", "O11 | 2.35 3.32 0.93 | 0.12 0.06 0.12 | 0.04 0.00 | -1.32 -1.34", "Zn2 | 4.14 2.46 1.40 | 0.02 -0.01 0.01 | 0.00 0.00 | 1.35 1.35", "Zn3 | 2.50 5.29 1.40 | 0.01 0.02 0.01 | 0.00 0.00 | 1.35 1.35"]}, "curves_in_HSE06": {"columns": "x | Q in u½Å | the cell's energy in eV above its own minimum, of Li_Zn–Mg_Zn(0) | of Li_Zn–Mg_Zn(-1). Brackets mark a point that the curve leaves out, as one charge's electrons are changing their state there or before it, and a dash one that wasn't obtained.", "points": ["-1.34 | -5.58 | 2.613 | 5.689", "-1.00 | -4.18 | 1.413 | 4.141", "-0.68 | -2.82 | 0.616 | 2.917", "-0.36 | -1.48 | 0.163 | 1.958", "0.00 | 0.00 | 0.000 | 1.134", "0.25 | 1.04 | 0.072 | 0.684", "0.50 | 2.08 | 0.263 | 0.334", "0.75 | 3.12 | (0.492) | 0.094", "1.00 | 4.17 | (0.496) | 0.000", "1.32 | 5.48 | (0.713) | 0.224", "1.50 | 6.23 | (1.135) | 0.655", "1.68 | 6.99 | (1.941) | 1.472", "1.84 | 7.65 | (3.145) | 2.686"]}, "host_crystal": {"primitive_cell_Å": ["6.6346 0.0248 0.0275", "-1.6479 2.8543 0.0000", "1.6985 0.9806 8.6074"], "supercell_matrix": [[-2, -3, 1], [0, 3, -1], [-1, -3, -1]], "nearest_image_Å": 13.2, "means_over_directions_in_r²SCAN": {"optical_permittivity": 4.05, "static_permittivity": 11.9, "mean_longitudinal_optical_phonon_meV": 70}, "masses_of_one_band_and_valley_in_HSE06": {"electron": {"density_of_states": 0.25, "harmonic_mean": 0.25}, "hole": {"density_of_states": 2.1, "harmonic_mean": 1.7}}}, "notes_on_the_results": {"notes_with_values_in_HSE06_unless_they_name_another_method": ["In r²SCAN a carrier spread over the cell on relaxing, so there are no values."]}, "run_times": ["HSE06 relaxation and search for lower electronic states in our DFT code, 3 runs (168 atoms): 25 to 32 s each on one H100.", "HSE06 in our DFT code: both charges' relaxations, the points of both curves, and the searches for lower electronic states (168 atoms): 252 s on one H100.", "HSE06 relaxation of the perfect supercell, and band edges in the primitive cell, in our DFT code (168 atoms): 20 s on one H200.", "HSE06 electron–phonon couplings with the band edges in our DFT code (168 atoms): 131 s on one H100.", "DD-r²SCAN in our DFT code: both charges' relaxations, the points of both curves, and the searches for lower electronic states (168 atoms): 356 s on one H100.", "DD-r²SCAN relaxation of the perfect supercell, and band edges in the primitive cell, in our DFT code (168 atoms): 27 s on one H200.", "HISS in our DFT code: both charges' relaxations, the points of both curves, and the searches for lower electronic states (168 atoms): 384 s on one H100.", "HISS relaxation of the perfect supercell, and band edges in the primitive cell, in our DFT code (168 atoms): 41 s on one H200.", "r²SCAN in our DFT code: both charges' relaxations, the points of both curves, and the searches for lower electronic states (168 atoms): 977 s on 32 vCPUs (AMD EPYC 9755).", "r²SCAN relaxation of the perfect supercell, and band edges in the primitive cell, in our DFT code (168 atoms): 18 s on 32 vCPUs (AMD EPYC)."]}